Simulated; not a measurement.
{"material": "amorphous SiO₂/largely crystalline HfO₂ with an oxide layer of 50% Ac and 50% Ce, at 3.6×10¹⁴ cations/cm²", "family": "thinner and thicker dipole layers between amorphous silica and largely crystalline hafnia", "design": {"dopant": "Ce", "codopant": "Ac", "share": 50, "cations": 4}, "added_cations_1e14_per_cm2": {"Ac": 1.81, "Ce": 1.81}, "method": "Learned potentials made this structure. NEP89 quenched the two films, and PET-MAD relaxed them, and then, with every mass set to 25 u, melted the middle of the stack at 5000 K, held it at 3200 K for 4.5 ps, cooled it to 1400 K in 9 ps and then to 100 K, and relaxed it. r²SCAN at 500 eV (PAW, Γ point, dipole correction) then relaxed it for up to 12 steps, towards 0.12 eV/Å. Atoms tagged 0 stayed where the potentials put them, and those tagged 2 moved as one body. The undoped stacks' and crystalline oxides' values were calculated beforehand in the DFT code, with the same PAW files. A threshold shift is the vacuum step of a blank, which is the same stack with a layer of HfO₂, less this stack's. The blank's layer has as many cations as this one. What HSE06 adds to the blank is taken from a blank with eight. No cell was tested for whether bonds still join the silica to the hafnia.", "check_against_measurements": "At this dose the method failed its check. With La, Al and Y, mean shifts from the blank were 0.165 V off, where predicting no shift gives 0.166, though the three came out in the measured order. From the stack with no layer, which wasn't the check's zero, they were 0.05 V off. The measured values were interpolated or scaled from other doses, and the other elements and quantities are unchecked at this one. No measured shift was compared for Ac. No measured shift was compared for Ce.", "limits": "There is no silicon channel, gate metal or fixed charge, and the layer was put at the interface by hand. The potentials have no explicit long-range electrostatics. PET-MAD's energies favour large dipoles more than r²SCAN's do, so it probably exaggerates differences between layers. The slab's free faces can set its gap. The melt's height is fixed by an assumed volume for each oxide, which the added thickness mostly repeats.", "note": "This is one small glass. Its step scatters from glass to glass by 0.6 to 1.2 V, depending on the layer, so only the mean of many is a prediction. A state's shares are as the DFT code divides it among the atoms, and another division would give other shares.", "zero_of_the_shifts": "The blank only adds HfO₂ to HfO₂, which should shift nothing, yet its vacuum step lies 0.21 ± 0.05 V from that of the stack with no layer, for an unknown cause. So the zero of these shifts is unsure by about that much, and those from the blank were mostly more negative than the measured ones.", "threshold_shift_of_all_cells_V": {"mean": -0.385, "standard_error": 0.079, "cells": 124, "mean_from_the_stack_with_no_layer": -0.179}, "r2SCAN": {"vacuum_step_hafnia_less_silica_eV": -1.252, "slab_gap_eV": 1.356, "highest_filled_state_shares": {"O": 0.91, "Si": 0.03, "Hf": 0.0, "Ce": 0.03, "Ac": 0.03}, "lowest_empty_state_shares": {"O": 0.04, "Si": 0.0, "Hf": 0.0, "Ce": 0.96, "Ac": 0.0}, "threshold_shift_V": -0.123, "largest_force_left_eV_per_angstrom": 0.084, "dopants": {"Ac": {"effective_coordination_number": 5.54, "oxygen_bond_angstrom": 2.494, "share_of_its_oxygens_on_Si": 0.62, "share_of_its_oxygens_on_Hf": 0.46}, "Ce": {"effective_coordination_number": 4.56, "oxygen_bond_angstrom": 2.216, "share_of_its_oxygens_on_Si": 0.64, "share_of_its_oxygens_on_Hf": 0.73}}, "Si_O_Si_bridges": 40, "oxygens_on_one_Si": 16, "O_O_bonds": 0}, "structure_from_the_learned_potentials": {"cell_angstrom": [10.5, 10.5, 28.0], "elements": "O O O O Si O O Si O O O Si O O Si O O Si O O O O O O O O O O Si O Si O Si O O Si O Si O O O O Si O Si O O Si O O Si Si Si O O Si O O O O O Si Si O Si Si O Si Si Si O O O O O O O O O O Hf Hf Hf Hf Hf O Hf O O Hf Hf O O O O O O O O Hf O O O Hf Hf O Hf O O Hf Hf O Hf O O Hf O O O O O O Hf O O Hf Hf Hf O O Hf Hf Hf O Hf O O O O O O O O O Ce O Ce O O O Ac Ac O O O", "tags": "01000010101100001000110010110110011101110110101010101000111111100011011021212121222121112212122222112212122111122221211112211211211122221111122111111111111", "positions_angstrom": [[1.927, 1.31, 7.678], [9.677, 0.745, 11.726], [3.949, 4.829, 5.907], [0.362, 1.265, 5.557], [1.901, 1.433, 6.045], [4.692, 8.739, 5.422], [6.937, 6.247, 12.422], [2.369, 4.428, 6.037], [3.619, 6.863, 15.886], [0.579, 6.617, 7.48], [0.982, 6.711, 11.937], [7.314, 5.789, 13.933], [9.398, 4.539, 7.258], [5.057, 4.369, 8.107], [8.849, 8.543, 6.102], [2.846, 0.21, 5.53], [2.69, 7.968, 13.611], [0.757, 1.27, 8.794], [10.086, 7.746, 5.381], [2.122, 8.178, 5.902], [0.907, 9.419, 12.304], [9.097, 5.636, 11.311], [7.41, 8.107, 5.469], [7.438, 3.297, 8.483], [5.253, 2.613, 9.954], [5.612, 6.641, 6.716], [4.896, 7.905, 9.546], [2.811, 8.275, 10.936], [5.364, 5.053, 6.676], [1.677, 1.473, 12.325], [5.247, 1.382, 13.708], [6.166, 9.104, 7.541], [8.04, 3.655, 7.006], [4.165, 2.499, 14.096], [0.391, 5.225, 9.618], [8.732, 8.202, 9.294], [9.86, 1.13, 7.99], [9.722, 0.333, 17.405], [4.988, 10.37, 14.345], [0.774, 2.662, 9.565], [2.357, 2.89, 5.483], [8.422, 9.626, 9.959], [7.543, 5.988, 10.963], [6.804, 4.389, 6.195], [0.758, 0.38, 11.576], [1.598, 4.3, 7.492], [4.997, 1.119, 12.079], [5.981, 8.136, 6.233], [7.268, 1.162, 10.877], [1.528, 5.65, 5.282], [5.683, 1.15, 10.638], [9.491, 1.085, 6.402], [6.116, 3.798, 9.229], [8.904, 10.156, 5.951], [3.611, 9.394, 7.728], [0.962, 7.053, 5.963], [5.866, 5.494, 14.662], [10.13, 7.704, 9.949], [7.601, 7.148, 9.829], [1.05, 0.161, 9.963], [6.587, 4.838, 10.342], [8.3, 10.488, 11.344], [3.796, 7.061, 10.428], [8.875, 8.168, 7.676], [4.966, 9.235, 8.62], [0.256, 5.11, 7.996], [3.103, 5.908, 9.583], [10.438, 6.339, 10.742], [3.306, 9.262, 6.129], [1.848, 8.124, 12.214], [5.187, 0.034, 9.581], [8.444, 2.309, 6.182], [2.456, 6.629, 22.656], [2.752, 2.269, 18.263], [2.452, 1.38, 22.659], [5.687, 8.071, 15.31], [5.954, 9.069, 22.715], [7.355, 5.522, 17.249], [4.201, 1.419, 20.705], [8.95, 0.625, 15.992], [9.455, 5.258, 21.185], [4.204, 2.672, 22.289], [0.705, 7.921, 22.286], [7.607, 8.646, 18.683], [7.703, 7.922, 22.286], [4.278, 6.328, 11.826], [0.798, 3.345, 18.782], [9.484, 4.304, 19.097], [7.703, 1.422, 20.704], [0.704, 2.671, 22.287], [8.586, 2.506, 14.954], [2.455, 9.07, 22.718], [8.45, 3.248, 16.744], [0.706, 4.143, 20.898], [0.7, 1.421, 20.703], [2.454, 3.821, 22.716], [9.453, 6.626, 22.657], [7.701, 6.672, 20.702], [2.192, 1.057, 15.41], [2.158, 0.62, 17.298], [5.952, 6.628, 22.656], [9.454, 3.817, 22.71], [8.933, 10.384, 18.761], [2.456, 0.008, 21.19], [2.418, 5.639, 17.11], [5.954, 1.379, 22.659], [5.954, 5.258, 21.186], [6.835, 1.632, 14.147], [0.24, 1.59, 17.796], [7.518, 3.868, 18.477], [4.402, 3.468, 18.784], [7.704, 9.395, 20.899], [5.954, 0.008, 21.189], [9.455, 9.066, 22.71], [5.955, 3.82, 22.713], [0.833, 8.162, 18.581], [4.202, 6.669, 20.7], [9.417, 7.693, 18.781], [3.649, 9.614, 16.934], [5.752, 7.593, 18.129], [5.931, 9.876, 19.153], [4.204, 4.143, 20.899], [4.204, 7.92, 22.287], [4.336, 4.757, 17.201], [8.129, 7.032, 14.614], [7.704, 2.672, 22.287], [5.602, 6.279, 16.594], [1.956, 2.577, 14.056], [4.204, 9.393, 20.9], [2.748, 7.321, 18.522], [3.897, 8.835, 15.088], [4.199, 8.763, 18.78], [9.456, 0.008, 21.187], [0.708, 9.394, 20.9], [2.454, 5.258, 21.186], [7.704, 4.144, 20.898], [6.037, 2.52, 18.334], [5.893, 4.894, 19.21], [0.478, 9.726, 17.24], [2.48, 4.061, 12.569], [0.842, 4.316, 17.119], [9.454, 1.376, 22.659], [0.703, 6.669, 20.702], [10.472, 2.741, 14.452], [7.427, 9.374, 14.774], [2.411, 9.926, 19.108], [3.643, 5.461, 13.704], [8.219, 4.462, 14.211], [0.86, 6.994, 16.95], [2.378, 4.571, 15.131], [9.49, 5.676, 16.247], [2.677, 3.718, 10.25], [7.797, 9.639, 12.632], [7.839, 8.842, 16.749], [2.419, 4.694, 19.09]]}, "structure_after_r2SCAN": {"cell_angstrom": [10.5, 10.5, 28.0], "elements": "O O O O Si O O Si O O O Si O O Si O O Si O O O O O O O O O O Si O Si O Si O O Si O Si O O O O Si O Si O O Si O O Si Si Si O O Si O O O O O Si Si O Si Si O Si Si Si O O O O O O O O O O Hf Hf Hf Hf Hf O Hf O O Hf Hf O O O O O O O O Hf O O O Hf Hf O Hf O O Hf Hf O Hf O O Hf O O O O O O Hf O O Hf Hf Hf O O Hf Hf Hf O Hf O O O O O O O O O Ce O Ce O O O Ac Ac O O O", "tags": "01000010101100001000110010110110011101110110101010101000111111100011011021212121222121112212122222112212122111122221211112211211211122221111122111111111111", "positions_angstrom": [[1.927, 1.31, 7.678], [9.494, 0.731, 11.568], [3.949, 4.829, 5.907], [0.362, 1.265, 5.557], [1.901, 1.433, 6.045], [4.692, 8.739, 5.422], [6.623, 6.446, 12.208], [2.369, 4.428, 6.037], [3.128, 7.008, 15.693], [0.579, 6.617, 7.48], [0.841, 6.668, 11.889], [6.847, 5.939, 13.735], [9.398, 4.539, 7.258], [5.057, 4.369, 8.107], [8.849, 8.543, 6.102], [2.846, 0.21, 5.53], [2.556, 8.001, 13.335], [0.757, 1.27, 8.794], [10.086, 7.746, 5.381], [2.122, 8.178, 5.902], [0.66, 9.358, 12.171], [8.907, 5.631, 11.32], [7.41, 8.107, 5.469], [7.438, 3.297, 8.483], [5.151, 2.585, 9.826], [5.612, 6.641, 6.716], [4.851, 7.919, 9.556], [2.576, 8.25, 10.686], [5.364, 5.053, 6.676], [1.445, 1.386, 12.296], [4.846, 1.504, 13.587], [6.166, 9.104, 7.541], [8.04, 3.655, 7.006], [3.775, 2.618, 13.988], [0.276, 5.206, 9.617], [8.598, 8.171, 9.26], [9.86, 1.13, 7.99], [9.194, 0.44, 17.182], [4.61, 10.487, 14.206], [0.814, 2.644, 9.579], [2.357, 2.89, 5.483], [8.172, 9.574, 9.908], [7.376, 5.984, 10.874], [6.804, 4.389, 6.195], [0.564, 0.339, 11.479], [1.598, 4.3, 7.492], [4.68, 1.229, 11.956], [5.981, 8.136, 6.233], [7.087, 1.196, 10.881], [1.528, 5.65, 5.282], [5.514, 1.178, 10.601], [9.491, 1.085, 6.402], [6.092, 3.747, 9.201], [8.904, 10.156, 5.951], [3.611, 9.394, 7.728], [0.962, 7.053, 5.963], [5.37, 5.656, 14.399], [9.96, 7.683, 9.989], [7.488, 7.032, 9.642], [0.955, 0.099, 9.904], [6.492, 4.728, 10.385], [8.105, 10.489, 11.26], [3.582, 7.063, 10.143], [8.875, 8.168, 7.676], [4.966, 9.235, 8.62], [0.256, 5.11, 7.996], [2.96, 6.07, 9.082], [10.26, 6.288, 10.731], [3.306, 9.262, 6.129], [1.654, 8.124, 11.99], [5.114, 0.02, 9.573], [8.444, 2.309, 6.182], [1.892, 6.779, 22.366], [2.187, 2.389, 18.012], [1.888, 1.53, 22.369], [5.24, 8.195, 15.166], [5.39, 9.219, 22.424], [6.795, 5.593, 17.016], [3.637, 1.569, 20.414], [8.414, 0.723, 15.773], [8.89, 5.408, 20.894], [3.64, 2.822, 21.998], [0.141, 8.071, 21.996], [7.065, 8.709, 18.487], [7.139, 8.072, 21.996], [3.87, 6.092, 11.454], [0.243, 3.478, 18.496], [8.93, 4.451, 18.824], [7.139, 1.572, 20.414], [0.14, 2.821, 21.997], [8.139, 2.653, 14.732], [1.89, 9.219, 22.428], [7.961, 3.355, 16.526], [0.142, 4.293, 20.608], [0.136, 1.57, 20.412], [1.89, 3.97, 22.426], [8.889, 6.776, 22.366], [7.137, 6.821, 20.412], [1.755, 1.12, 15.203], [1.622, 0.719, 17.074], [5.388, 6.778, 22.366], [8.89, 3.967, 22.42], [8.421, 10.492, 18.55], [1.892, 0.158, 20.899], [1.897, 5.762, 16.852], [5.39, 1.529, 22.369], [5.39, 5.408, 20.895], [6.436, 1.741, 13.969], [-0.302, 1.709, 17.54], [6.965, 3.948, 18.216], [3.848, 3.57, 18.502], [7.14, 9.544, 20.608], [5.39, 0.158, 20.899], [8.89, 9.216, 22.42], [5.39, 3.97, 22.423], [0.31, 8.28, 18.345], [3.638, 6.819, 20.409], [8.895, 7.772, 18.529], [3.145, 9.738, 16.731], [5.234, 7.688, 17.913], [5.393, 9.986, 18.885], [3.64, 4.292, 20.609], [3.64, 8.07, 21.996], [3.793, 4.849, 16.916], [7.611, 7.181, 14.458], [7.14, 2.822, 21.997], [5.078, 6.373, 16.367], [1.519, 2.638, 13.87], [3.64, 9.542, 20.61], [2.212, 7.434, 18.304], [3.481, 8.957, 14.911], [3.664, 8.86, 18.536], [8.892, 0.157, 20.897], [0.144, 9.544, 20.61], [1.89, 5.407, 20.896], [7.139, 4.294, 20.607], [5.468, 2.62, 18.034], [5.33, 4.991, 18.934], [-0.06, 9.841, 16.994], [2.112, 4.054, 12.389], [0.312, 4.44, 16.843], [8.89, 1.525, 22.369], [0.139, 6.818, 20.412], [10.025, 2.776, 14.202], [6.98, 9.507, 14.634], [1.854, 10.031, 18.856], [3.16, 5.516, 13.478], [7.739, 4.602, 14.013], [0.374, 7.152, 16.694], [1.871, 4.696, 14.901], [8.958, 5.874, 16.101], [2.71, 3.889, 10.062], [7.59, 9.673, 12.558], [7.402, 8.914, 16.578], [1.867, 4.823, 18.816]]}, "run_times": ["melt and quench of 2 cells with the learned potential PET-MAD, 64 runs (155 atoms): 1,849 to 4,348 s each on 4 vCPUs (AMD EPYC, Intel Xeon).", "r²SCAN relaxation, 128 runs (155 atoms): 403 to 8,822 s each on 16 vCPUs (AMD EPYC, Intel Xeon).", "HSE06 single point, 4 runs (155 atoms): 722 to 1,228 s each on 16 vCPUs (AMD EPYC, Intel Xeon)."]}